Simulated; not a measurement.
{"formula": "BaCoS2", "space_group": "P-1", "property": "electric field gradients and quadrupole couplings", "method": {"name": "r²SCAN", "program": "dft", "known_error": "In our tests on 74 crystals, none a known magnet or with a U, 83 quadrupole couplings lay typically 10% from the measured ones, but small ones can be far off, and in four salts with nearly degenerate d orbitals Fe's Mössbauer splittings were mostly 1.6 to 3 times too large."}, "notes": ["The gradients are for atoms at rest. Vzz is the tensor's principal value of largest size. A coupling is the size of eQVzz/h, for the isotope's tabulated quadrupole moment Q (Stone, IAEA, INDC(NDS)-0833, 2021). A site's number counts its element's sites in the structure's order.", "The gradients are those of the magnetic state, whose order, uneven filling of the orbitals or slight distortion can give a site a gradient or an asymmetry that the structure's symmetry forbids. Where it makes a site's atoms differ, the largest is given. An NQR line leaves out the hyperfine field of that order, which would split it.", "The remaining notes are on the crystal's structure and ground state.", "r²SCAN's large moments can open a gap in a chalcogenide or pnictide of Fe, Co or Ni that is really a metal, as FeSe is, though a real gap may also be over twice as wide.", "r²SCAN can choose the wrong magnetic order, or give one to a crystal that really has none."], "values": {"sites": {"Ba1": {"Vzz_1e21_V_per_m2": 3.47, "asymmetry": 0.23, "isotope": "137Ba", "quadrupole_coupling_size_MHz": 19.8, "highest_NQR_line_MHz": 9.98}, "Ba2": {"Vzz_1e21_V_per_m2": 2.85, "asymmetry": 0.69, "isotope": "137Ba", "quadrupole_coupling_size_MHz": 16.3, "highest_NQR_line_MHz": 8.75}, "Co1": {"Vzz_1e21_V_per_m2": -9.11, "asymmetry": 0.18, "Vzz_axis": "at 86° to its shortest bond (to S)", "isotope": "59Co", "quadrupole_coupling_size_MHz": 92.5, "highest_NQR_line_MHz": 19.8}, "Co2": {"Vzz_1e21_V_per_m2": -7.0, "asymmetry": 0.17, "Vzz_axis": "at 87° to its shortest bond (to S)", "isotope": "59Co", "quadrupole_coupling_size_MHz": 71.1, "highest_NQR_line_MHz": 15.2}, "S1": {"Vzz_1e21_V_per_m2": 3.49, "asymmetry": 0.71, "isotope": "33S", "quadrupole_coupling_size_MHz": 5.85, "highest_NQR_line_MHz": 3.16}, "S2": {"Vzz_1e21_V_per_m2": 3.91, "asymmetry": 0.59, "isotope": "33S", "quadrupole_coupling_size_MHz": 6.56, "highest_NQR_line_MHz": 3.46}, "S3": {"Vzz_1e21_V_per_m2": 2.51, "asymmetry": 0.39, "isotope": "33S", "quadrupole_coupling_size_MHz": 4.22, "highest_NQR_line_MHz": 2.16}, "S4": {"Vzz_1e21_V_per_m2": 1.58, "asymmetry": 0.39, "isotope": "33S", "quadrupole_coupling_size_MHz": 2.66, "highest_NQR_line_MHz": 1.36}}}, "structure": {"cell": {"a": 4.377, "b": 8.952, "c": 9.434, "alpha": 90.14, "beta": 90.11, "gamma": 90.05}, "sites": [["Ba", "2i", 0.2487, 0.2008, 0.3778], ["Ba", "2i", 0.251, 0.1933, 0.8728], ["Co", "2i", 0.2525, 0.5902, 0.368], ["Co", "2i", 0.2529, 0.5902, 0.8808], ["S", "2i", 0.2483, 0.8451, 0.8723], ["S", "2i", 0.2494, 0.8458, 0.377], ["S", "2i", 0.2495, 0.5158, 0.6251], ["S", "2i", 0.2495, 0.5193, 0.1245]], "relaxed_in": "r²SCAN", "starting_structure": "a measured one from the Crystallography Open Database"}, "ground_state": {"method": "r²SCAN", "program": "dft", "energy_above_hull_meV_per_atom": 53, "magnetic_order": "antiferromagnetic"}, "notes_on_the_results": {"notes": ["By Löwdin's projections, Co1's d orbitals hold 7.53 electrons, and dxy + dx²−y² − (dxz + dyz)/2 − dz² is −0.36, with z along the axis of Vzz; Co2's d orbitals hold 7.52 electrons, and dxy + dx²−y² − (dxz + dyz)/2 − dz² is −0.26, with z along the axis of Vzz. These counts move charge from anions to cations, so they compare only between sites with like neighbours, and to about 0.03 electron. A positive imbalance makes Vzz more positive, but uneven p orbitals, which aren't counted, often outweigh it.", "The remaining notes are on the crystal's structure and ground state.", "The crystal's structure is within 0.1 Å of space group P2_1/m.", "The crystal's relaxation began in space group Cmme with 8 atoms in the primitive cell, and didn't keep that symmetry."]}, "run_times": {"this_property": ["r²SCAN single point with electric field gradients (32 atoms, 72 k-points, spin-polarised): 4.7 min on 16 vCPUs (AMD EPYC).", "r²SCAN single point (32 atoms, 72 k-points, spin-polarised): 1.9 min on 16 vCPUs (AMD EPYC).", "Together these used 1.8 vCPU-hours."]}}